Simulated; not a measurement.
{"step": "SiFI2* → SiI2* + F*", "face": "CoSi₂(111)", "about": "Part of a network of reactions for the thermal atomic layer deposition of CoSi2 on itself. The slab was cut from the crystal at rev-vdW-DF2's lattice (a = 5.349 Å), and is 10.7 Å thick, with its lowest 50% of atoms held and Si outermost. In rev-vdW-DF2 it had the lowest surface energy of 18 endings of 9 low-index faces that aren't polar, each in its smallest cell, at chemical potentials midway between those of the film's equilibria with its two neighbouring solids. In rev-vdW-DF2's tests of this slab with Cl, CO and an adatom, a finer k-mesh than the energies' moved an energy of adsorption by up to 0.02 eV (1.6%), a wider cell (where the site was the same) by 0.01 eV (1.2%), and more held layers by 0.09 eV (7.5%), where the percentages are of those energies' mean size.", "method": "Plane-wave PAW DFT in our DFT code. rev-vdW-DF2 made the structures and vibrations, from starts that learned potentials proposed, and r²SCAN+rVV10, optB88-vdW and RPBE are single points on those structures. optB88-vdW is close kin to rev-vdW-DF2, so their agreement shows little, and RPBE has no dispersion, so it binds large fragments too weakly. A star marks what is adsorbed. Each fragment is alone in its cell on a clean face, where a film that grows is crowded and rough. Energies are electronic, with no zero-point energy unless they say so. The slab is Co36Si72, with its lowest 54 atoms held, in a cell of 1.12 nm² by 27.5 Å, with a dipole correction. Its k-mesh is 2×2 shifted for structures and 3×3 shifted for energies, which are extrapolated from a Gaussian smearing of 0.2 eV. Each energy had a search for lower electronic states. rev-vdW-DF2's also tested for a magnet, and the other methods have spin only where it found one. Wavenumbers are with the slab held still, so by the reduced mass the stretch of a bond to one of its atoms is too low, by up to about half where that atom is much the lighter. Reactants and products are each at their lowest found, and apart, from runs that aren't among those timed here. Atoms count as bonded within 1.22 times the sum of their covalent radii plus 0.1 Å, and hollows of different stacking aren't told apart.", "search": "The learned potential PET-MAD began 18 scans and 40 guesses with the bonds half made, and refined the lowest, which it also tried at 24 other places. Another learned potential climbed from 32 copies of the lowest tops. DFT tried 3 of the lowest paths, and a lower one may exist. Moves between sites and conformers are taken to be faster than the step. One calculator jumped between all these structures, which is the likely cause of any warning on its trajectory's energy.", "known_errors": ["Against 15 barriers of small molecules on Ru, Rh, Ir and NiAl, derived from measurements (three are those of functionals that match molecular beams, one of them RPBE), the mean absolute error was 0.41 eV (46% of the mean size) in rev-vdW-DF2, 0.50 (55%) in r²SCAN+rVV10, 0.35 (39%) in optB88-vdW and 0.16 (18%) in RPBE. On average rev-vdW-DF2 put the 7 from the gas 0.56 eV (77%) too low, the 5 splittings on the surface 0.29 eV (31%) too low and the 3 recombinations 0.28 eV (22%) too high. In rev-vdW-DF2, 29 differences between them of over 0.2 eV (0.87 on average) were 58% off, and 86% had the right sign. So rev-vdW-DF2 missed our pass mark (0.2 eV and 25%, with differences under 50% off and 85% right in sign). RPBE met it. Trends between faces are barely tested. No measured case had a halogen, a precursor or a large ligand, or was on Mo or a silicide.", "A random 162 steps were searched again on PET-MAD alone, about three times as hard and from another seed. In rev-vdW-DF2 its top was over 0.1 eV lower (about 14% of a typical barrier) in 24, and that much higher in 11. Only 10 of the lower ones were converged saddles that lead to the products, and those were at most 0.5 eV lower.", "As a test of the program alone, VASP made r²SCAN+rVV10 single points on the same structures for 1099 steps of smaller fragments without spin. Its barriers differed from our DFT code's by a mean 0.004 eV (0.6% of their mean size), and by at most 0.03."], "outcome": "The top is a saddle that was converged on DFT's forces, with a negative curvature along its mode. DFT relaxations from its two sides gave the structures before and after it. Those could stop at 0.05 eV/Å, so either may be a shelf and no true minimum.", "top_above_the_reactants_eV": {"rev-vdW-DF2": 0.5, "r²SCAN+rVV10": 0.53, "optB88-vdW": 0.5, "RPBE": 0.48, "range": "0.05 eV, 10% of their mean size (0.03 eV without RPBE)"}, "reaction_energy_eV": {"rev-vdW-DF2": 0.18, "r²SCAN+rVV10": 0.13, "optB88-vdW": 0.18, "RPBE": 0.13, "range": "0.05 eV, 32% of their mean size (0.05 eV without RPBE)", "signs": "agree"}, "rates": {"about": "By transition-state theory, at kT/h over the highest in free energy of the top and the two sides, with no tunnelling, diffusion or count of equivalent paths. Where two fragments meet, a constant is per site, and is to be multiplied by both coverages. The adsorbate's atoms vibrate harmonically on a rigid slab, with imaginary modes and those under 50 cm⁻¹ raised to that, which understates the entropy of what is loosely bound.", "°C": [200, 300, 400], "forward": {"rev-vdW-DF2_zero_point_change_to_the_top_eV": -0.02, "rev-vdW-DF2_prefactor_over_the_top_at_300_°C_per_s": "3.7e+12", "log10_rate_constant_per_s": {"rev-vdW-DF2": [7.5, 8.4, 9.0], "r²SCAN+rVV10": [7.1, 8.1, 8.8], "optB88-vdW": [7.5, 8.4, 9.0], "RPBE": [7.6, 8.5, 9.1], "range": [0.5, 0.4, 0.3], "range_without_RPBE": [0.4, 0.3, 0.2]}}, "backward": {"rev-vdW-DF2_zero_point_change_to_the_top_eV": -0.01, "rev-vdW-DF2_prefactor_over_the_top_at_300_°C_per_s": "3.0e+12", "log10_rate_constant_per_s": {"rev-vdW-DF2": [9.2, 9.8, 10.2], "r²SCAN+rVV10": [8.3, 9.0, 9.5], "optB88-vdW": [9.2, 9.8, 10.2], "RPBE": [8.8, 9.5, 9.9], "range": [0.9, 0.8, 0.7], "range_without_RPBE": [0.9, 0.8, 0.7]}}}, "in_rev-vdW-DF2": {"apart": {"SiFI2*": "Si to 1 Co and 2 Si; I to 1 Si", "F*": "F to 1 Si", "SiI2*": "Si to 1 Co and 1 Si"}, "along_the_path": {"before": {"eV_against_the_top_on_the_structures_mesh": -0.49, "parting_F1–Si2_Å": 1.63, "bonded": "Si to 1 Co and 3 Si; I to 1 Si (×2)"}, "top": {"eV_against_the_top_on_the_structures_mesh": 0.0, "parting_F1–Si2_Å": 2.29, "bonded": "F to 1 Si; Si to 1 Co and 2 Si"}, "after": {"eV_against_the_top_on_the_structures_mesh": -0.18, "parting_F1–Si2_Å": 3.07, "bonded": "F to 1 Si; Si to 1 Co and 1 Si"}}, "at_the_top": {"bonds_to_the_slab_Å": {"F1–Si(s)": [1.72], "Si2–Co(s)": [2.17], "Si2–Si(s)": [2.72, 2.77]}, "own_bonds_Å": {"F1–Si2": 2.29, "Si2–I3": 2.49, "Si2–I4": 2.49}, "bader_charge_e": -0.54, "bader_charges_e": {"F1": -0.87, "Si2": 1.1, "I3": -0.38, "I4": -0.38}, "work_function_eV": {"clean": 5.15, "with_it": 4.96}, "d_band_centre_of_the_bonded_atoms_when_clean_eV": -1.26, "largest_move_of_a_slab_atom_Å": 0.24, "wavenumbers_cm-1": "124i 17 26 34 63 67 117 149 177 341 407 483", "structure_Å": "F1 0.00 0.00 1.80; Si2 1.70 1.53 1.71; I3 3.30 0.46 3.28; I4 0.34 2.98 3.20; Si(s) -0.07 0.14 0.09; Co(s) 1.88 1.33 -0.45; Si(s) 1.93 3.62 -0.01"}}, "run_times": ["a search for a fragment's poses with the learned potential PET-MAD (112 atoms): 721 s on 16 vCPUs (AMD EPYC).", "a search for a step's saddles with the learned potential PET-MAD (112 atoms): 1,207 s on 16 vCPUs (AMD EPYC).", "rev-vdW-DF2 search for a saddle and its ends in our DFT code, with the learned potential PET-MAD choosing the steps, 2 runs (112 atoms): 558 to 882 s each on 16 vCPUs (AMD EPYC).", "rev-vdW-DF2 relaxation of a slab in our DFT code (108 atoms): 32 s on 16 vCPUs (AMD EPYC).", "rev-vdW-DF2 single point on a slab in our DFT code, with a search for lower electronic states, 3 runs (108 to 112 atoms): 19 to 289 s each on 16 vCPUs (AMD EPYC).", "r²SCAN+rVV10 single point on a slab in our DFT code, with a search for lower electronic states, 2 runs (108 to 112 atoms): 115 to 201 s each on 16 vCPUs (AMD EPYC).", "optB88-vdW single point on a slab in our DFT code, with a search for lower electronic states, 2 runs (108 to 112 atoms): 45 to 144 s each on 16 vCPUs (AMD EPYC, Intel Xeon).", "RPBE single point on a slab in our DFT code, with a search for lower electronic states, 2 runs (108 to 112 atoms): 34 to 145 s each on 16 vCPUs (AMD EPYC, Intel Xeon).", "searches for saddles and their ends with a learned potential, and not DFT (112 atoms): 17 s on one shared H100.", "rev-vdW-DF2 force constants of an adsorbate by finite differences in our DFT code (112 atoms): 357 s on 16 vCPUs (AMD EPYC)."]}